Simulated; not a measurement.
{"formula": "Eu3BeO5", "space_group": "Pnma", "property": "Mössbauer parameters", "of": {"nucleus": "151Eu"}, "method": {"name": "r²SCAN", "program": "dft", "known_error": "In our tests its isomer shifts missed 26 measured ones by 1.3 mm/s on average, of a range of 14."}, "notes": ["The parameters are for atoms at rest. Velocities are for the γ ray of 21.54 keV. The coupling is eQVzz, for the ground level's tabulated quadrupole moment Q of +903 mb (Stone, IAEA, INDC(NDS)-0833, 2021). A site's number counts its element's sites in the structure's order.", "The isomer shift is against EuF₃, from the density at the nucleus by a straight line that is fitted to the measured shifts of 26 sites. It spreads the shifts of Eu(II) about half as widely again as they are measured. For Eu(III) it has held only in oxides and a fluoride. Beside Cl and Br, r²SCAN left that ion partly divalent, and its shift 4 mm/s too low. We haven't compared this nucleus's calculated couplings with measured ones.", "Spin–orbit coupling is left out, which can move the gradients at and beside Eu. In our tests it moved some heavy elements' by next to nothing, and Bi's in Bi₂Se₃ by over half.", "The gradients are those of the magnetic state, whose order, uneven filling of the orbitals or slight distortion can give a site a gradient or an asymmetry that the structure's symmetry forbids.", "In a metal, Eu that is really trivalent or of intermediate valence can come out too nearly divalent, with a shift that is several mm/s too low.", "The remaining notes are on the crystal's structure and ground state.", "A measured crystal that otherwise matches it is reported with a distortion to a lower symmetry, which the calculated one lacks.", "r²SCAN can make the volume of a compound of divalent Eu 5% too small. It also binds trivalent Eu too weakly, by about 0.6 eV for each Eu atom beyond its usual error, in our test against measurement.", "r²SCAN can choose the wrong magnetic order in a metal."], "caution": "The crystal's structure or ground state is in some doubt; see the notes after the results.", "structure": {"cell": {"a": 9.437, "b": 7.171, "c": 6.49}, "sites": [["Eu", "4c", 0.0221, 0.25, 0.0921], ["Eu", "8d", 0.1718, 0.0212, 0.5813], ["Be", "4c", 0.3981, 0.25, 0.8072], ["O", "4c", 0.2248, 0.25, 0.8636], ["O", "4c", 0.2778, 0.25, 0.3379], ["O", "4c", 0.4892, 0.25, 0.0216], ["O", "8d", 0.0689, 0.5564, 0.1948]], "relaxed_in": "r²SCAN", "starting_structure": "a measured one from the Crystallography Open Database"}, "values": {"sites": {"Eu1": {"isomer_shift_mm_per_s": -0.8, "quadrupole_coupling_mm_per_s": null}, "Eu2": {"isomer_shift_mm_per_s": -4.3, "quadrupole_coupling_mm_per_s": null}}, "mean_isomer_shift_mm_per_s": -3.1}, "ground_state": {"method": "r²SCAN", "program": "dft", "energy_above_hull_meV_per_atom": 0, "magnetic_order": "ferromagnetic"}, "notes_on_the_results": {"notes": ["At Eu1 the calculation gives a quadrupole coupling eQVzz of −12.47 mm/s, from Vzz = −9.92 along b and η = 0.93, with Vzz in 10²¹ V/m².", "At Eu2 the calculation gives a quadrupole coupling eQVzz of +9.78 mm/s, from Vzz = +7.78 at 79° to its shortest bond (to O) and η = 0.64, with Vzz in 10²¹ V/m².", "No quadrupole coupling is given as a value, since the f shell isn't half full, and this calculation can't be relied on for which of its orbitals are filled.", "No hyperfine field is given, since in our tests at Eu and Gd its contact part was 3 to 8 times the whole measured field.", "The remaining notes are on the crystal's structure and ground state.", "The crystal's relaxation began in space group P2_1/c with 36 atoms in the primitive cell, and ended within 0.03 Å of the higher symmetry of space group Pnma.", "Its Eu has a moment of about 6 μB, which marks it as trivalent, or nearly so. The real trivalent ion has no moment in its ground state, since its orbital moment, which is left out here, cancels its spin. r²SCAN also puts its one empty majority-spin 4f level at or just above the Fermi level, which closes any real gap or makes it far too narrow.", "r²SCAN puts europium's filled 4f states too high, which often closes a gap, and then makes its magnetic order unreliable. In that functional the crystal's electrons nearly fill whole bands, so the real one may well be a semiconductor."]}, "run_times": {"this_property": ["r²SCAN single point with electric field gradients, 2 runs (36 atoms, spin-polarised): 2.3 min (120 k-points) and 4.1 min (240 k-points) on 16 vCPUs (AMD EPYC)."]}}